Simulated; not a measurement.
{"formula": "KAg2SbS4", "space_group": "I-42m", "property": "the band gap in the modified Becke–Johnson potential, a semilocal stand-in for a hybrid", "method": {"name": "the mBJ potential, starting from the crystal as relaxed in r²SCAN+rVV10", "program": "VASP 6.6.1", "run_in": "mBJ", "in_general": "Tran and Blaha's potential (2009) is made for gaps. It is self-consistent on the ground state's structure and magnetic order, without spin–orbit coupling. In our tests against measured gaps, it erred by 0.2 eV without bias for 29 common s–p semiconductors, where r²SCAN was 0.55 too low. mBJ averaged 0.7 too low for wide-gap insulators, 0.4 for empty d shells and 1.3 for copper(I). Open d shells can be far off. VASP gives the potential and its levels, and our own scripts find the band edges.", "caveats": ["The authors of mBJ fitted its two parameters to the measured band gaps of 23 solids, and this crystal may have been among them."]}, "values": {"band_gap_in_mBJ_in_eV": 1.14, "excess_of_the_least_direct_gap_over_the_band_gap_in_mBJ_in_eV": 0.44}, "structure": {"cell": {"a": 6.865, "c": 8.349}, "sites": [["K", "2a", 0, 0, 0], ["Ag", "4d", 0, 0.5, 0.25], ["Sb", "2b", 0, 0, 0.5], ["S", "8i", 0.1996, 0.1996, 0.3409]], "relaxed_in": "r²SCAN+rVV10", "starting_structure": "a measured one from the Crystallography Open Database"}, "notes_on_the_results": {"notes": ["Band gap in mBJ, by VASP, on the structure that r²SCAN+rVV10 gave: 1.14 eV, indirect, from the zone-boundary point k = (0, 0, 1) to Γ. The least direct gap is 1.58 eV, at the zone-boundary point k = (0, 0, 1). Here k is in the reciprocal axes of the conventional cell.", "The potential's strength c, which follows from the cell's mean of |∇ρ|/ρ, is 1.29. Becke and Johnson's own potential has c = 1.", "Band gap in r²SCAN+rVV10 itself, by our DFT code in the ground state: 0.59 eV, indirect, from the zone-boundary point k = (0, 0, 1) to Γ."]}, "run_times": {"this_calculation": ["VASP, mBJ ground state and band-edge search (8 atoms, 5×5×5 k-mesh): 1.7 min on 16 vCPUs (AMD EPYC)."]}}